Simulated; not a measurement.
{"formula": "CsMgMnBr5", "space_group": "C2/c", "property": "magnetic ground state among collinear orders", "method": {"name": "r²SCAN+U+rVV10 (U = 1.7 eV on Mn)", "program": "dft", "known_error": "On oxides and halides with a U in our tests, it told rightly whether a magnet has a net moment or is an antiferromagnet in 158 of 184, missed measured ordered moments by 0.3 μB on average, and gave an order to 10 of 11 that really have none. Its competing phases and elements may have used any of our builds. Put on one zero, their energies agreed within 0.13 meV per atom in nine of ten, but about one magnetic run in fifty ended in another state."}, "notes": ["The moments are spins alone, and a site's is that within a sphere whose radius is about 0.4 of its atom's shortest bond.", "In our tests on five chlorides and bromides, the gap in r²SCAN with a U was up to 1.5 eV too narrow."], "caution": "Some of these results are doubtful; see the notes after them.", "values": {"magnetic_order": "antiferromagnetic", "kind_of_order_is_decided_in_this_method": true, "net_moment_μB_per_formula_unit": 0.0, "site_moments_μB": {"Mn": [4.43, -4.43]}, "list_of_orders": [{"order": "the ground state's order (spins opposed in all of the Mn–Mn pairs at 5.64 Å and none at 6.78 Å)", "energy_meV_per_magnetic_atom": -0.8}, {"order": "spins opposed in half of the Mn–Mn pairs at 5.64 Å and half at 6.78 Å", "energy_meV_per_magnetic_atom": -0.6}, {"order": "spins opposed in none of the Mn–Mn pairs at 5.64 Å and all at 6.78 Å", "energy_meV_per_magnetic_atom": -0.5}, {"order": "spins opposed in all of the Mn–Mn pairs at 5.64 Å and half at 6.78 Å", "energy_meV_per_magnetic_atom": -0.5}, {"order": "parallel spins", "energy_meV_per_magnetic_atom": 0}]}, "structure": {"cell": {"a": 9.287, "b": 12.507, "c": 9.712, "beta": 110.25}, "sites": [["Cs", "4e", 0, 0.3487, 0.25], ["Mg", "4a", 0, 0, 0], ["Mn", "4e", 0, 0.6893, 0.25], ["Br", "4e", 0, 0.0656, 0.25], ["Br", "8f", 0.1084, 0.1958, 0.5976], ["Br", "8f", 0.1974, 0.4208, 0.9453]], "relaxed_in": "r²SCAN+U+rVV10 (U = 1.7 eV on Mn)", "starting_structure": "a calculated one from the Alexandria database"}, "ground_state": {"method": "r²SCAN+U+rVV10", "program": "dft", "energy_above_hull_meV_per_atom": 84}, "notes_on_the_results": {"notes": ["By their coarse meshes of k-points, the list's energies can be several meV off.", "The lowest orders that were compared lie within 1 meV per magnetic atom of each other, so in this method the crystal would order only below about 10 K, if at all, unless other pairs of spins couple more strongly.", "Spins are opposed in all of the Mn–Mn pairs at 5.64 Å and in none at 6.78 Å. The spins form alternating (100) layers, 4.4 Å apart.", "This is the lowest state found from nine collinear starts. The list's distances and energies, per Mn, are from rougher runs with fewer k-points, on the structure relaxed from parallel spins. With the full k-points, and relaxed only where that promised a gain, this state lies 0.7 meV per Mn below parallel spins. Relaxing this order promised next to no gain, so its structure is the one to which the parallel start relaxed. The list leaves out further states, from −0.4 up."]}}